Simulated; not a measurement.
{"formula": "LaBiO4", "space_group": "P2_1/c", "property": "spin–orbit splittings at the band edges", "method": {"name": "r²SCAN with spin–orbit coupling", "program": "dft", "known_error": "In our tests on 11 semiconductors with no atom heavier than tellurium, r²SCAN's split-off energies were typically 5% under the measured ones (in Carrier and Wei, arXiv:cond-mat/0403409), while its gaps are usually too narrow, and its spin splittings have had only one test against measurement (Sakano et al., arXiv:1205.3005)."}, "notes": ["The bands, and so the gap, were made self-consistent with spin–orbit coupling, with no atom moved.", "The crystal has an inversion, which with time reversal keeps every level twofold, so no band's spins are split.", "Coordinates of k are in the reciprocal axes of the conventional cell.", "The remaining notes are on the crystal's structure and ground state.", "The gap in r²SCAN is typically 20 to 30% too narrow, by our tests."], "values": {"r²SCAN_gap_without_the_coupling_eV": 1.34, "r²SCAN_gap_with_the_coupling_eV": 1.36, "valence_top_at": "near k = (0.17, 0, −0.25)", "conduction_bottom_at": "Γ", "valence_spin_splitting_meV": 0, "valence_spin_splitting_coefficient_α_eV_Å": 0, "conduction_spin_splitting_meV": 0, "conduction_spin_splitting_coefficient_α_eV_Å": 0}, "structure": {"cell": {"a": 7.945, "b": 5.706, "c": 8.001, "beta": 99.07}, "sites": [["La", "4e", 0.1429, 0.2323, 0.3959], ["Bi", "4e", 0.3375, 0.7304, 0.191], ["O", "4e", 0.1169, 0.5146, 0.1681], ["O", "4e", 0.1631, 0.5036, 0.626], ["O", "4e", 0.3283, 0.6259, 0.9365], ["O", "4e", 0.4305, 0.0958, 0.8063]], "relaxed_in": "r²SCAN", "starting_structure": "a calculated one from the Alexandria database"}, "ground_state": {"method": "r²SCAN", "program": "dft", "energy_above_hull_meV_per_atom": 0, "magnetic_order": "none"}, "notes_on_the_results": {"notes": ["Without the coupling, neither edge is a threefold level that lies clear of the other bands, so no split-off energy is given."]}, "run_times": {"this_property": ["r²SCAN+SOC single point with band energies (24 atoms, 24 k-points, with a search for the band edges over many further k-points): 24 s on 16 vCPUs (AMD EPYC)."]}}